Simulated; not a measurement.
{"formula": "Sc3Zr8", "space_group": "C2/m", "property": "electric field gradients and quadrupole couplings", "method": {"name": "r²SCAN", "program": "dft", "known_error": "In our tests on 74 crystals, 83 quadrupole couplings of various elements lay typically 10% from the measured ones, and within 25% four times in five, though small ones can be far off."}, "notes": ["The gradients are for atoms at rest. Vzz is the tensor's principal value of largest size. A coupling is the size of eQVzz/h, for the isotope's tabulated quadrupole moment Q (Stone, IAEA, INDC(NDS)-0833, 2021). A site's number counts its element's sites in the structure's order."], "caution": "Some of these results are doubtful; see the notes after them.", "values": {"sites": {"Sc1": {"Vzz_1e21_V_per_m2": 0.37, "asymmetry": 0.15, "Vzz_axis": "at 81° to its shortest bond (to Zr)", "isotope": "45Sc", "quadrupole_coupling_size_MHz": 1.98, "highest_NQR_line_MHz": 0.422}, "Sc2": {"Vzz_1e21_V_per_m2": 0.5, "asymmetry": 0.52, "Vzz_axis": "along its bonds to Sc and Zr", "isotope": "45Sc", "quadrupole_coupling_size_MHz": 2.66, "highest_NQR_line_MHz": 0.554}, "Zr1": {"Vzz_1e21_V_per_m2": -0.65, "asymmetry": 0.26, "isotope": "91Zr", "quadrupole_coupling_size_MHz": 2.78, "highest_NQR_line_MHz": 0.824}, "Zr2": {"Vzz_1e21_V_per_m2": -0.35, "asymmetry": 0.76, "isotope": "91Zr", "quadrupole_coupling_size_MHz": 1.5, "highest_NQR_line_MHz": 0.413}, "Zr3": {"Vzz_1e21_V_per_m2": -0.99, "asymmetry": 0.07, "isotope": "91Zr", "quadrupole_coupling_size_MHz": 4.22, "highest_NQR_line_MHz": 1.26}, "Zr4": {"Vzz_1e21_V_per_m2": -1.34, "asymmetry": 0.19, "isotope": "91Zr", "quadrupole_coupling_size_MHz": 5.69, "highest_NQR_line_MHz": 1.69}}}, "structure": {"cell": {"a": 10.195, "b": 4.526, "c": 11.59, "beta": 105.13}, "sites": [["Sc", "2a", 0, 0, 0], ["Sc", "4i", 0.0913, 0, 0.6379], ["Zr", "4i", 0.1811, 0, 0.2728], ["Zr", "4i", 0.2719, 0, 0.9091], ["Zr", "4i", 0.3606, 0, 0.5451], ["Zr", "4i", 0.4553, 0, 0.1806]], "relaxed_in": "r²SCAN", "starting_structure": "a calculated one from the Alexandria database"}, "ground_state": {"method": "r²SCAN", "program": "dft", "energy_above_hull_meV_per_atom": 77, "magnetic_order": "none"}, "notes_on_the_results": {"notes": ["At Zr1, Zr2, Zr3 and Zr4, a coarser mesh of k-points may change the gradient by up to a quarter, or by 0.04 × 10²¹ V/m² where it is small."]}, "run_times": {"this_property": ["r²SCAN single point with electric field gradients, 2 runs (11 atoms): 13 s (384 k-points) and 20 s (768 k-points) on 16 vCPUs (AMD EPYC)."]}}